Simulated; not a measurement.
{"material": "amorphous SiO₂/largely crystalline HfO₂ with an oxide layer of 50% Ge and 50% Sr", "family": "dipole layers between amorphous silica and largely crystalline hafnia", "design": {"dopant": "Ge", "codopant": "Sr", "share": 50}, "added_cations_1e14_per_cm2": {"Ge": 3.63, "Sr": 3.63}, "method": "Learned potentials made this structure. NEP89 quenched the two films, and PET-MAD relaxed them, and then, with every mass set to 25 u, melted the middle of the stack at 5000 K, held it at 3200 K for 4.5 ps, cooled it to 1400 K in 9 ps and then to 100 K, and relaxed it. r²SCAN at 500 eV (PAW, Γ point, dipole correction) then relaxed it for up to 12 steps, towards 0.12 eV/Å. Atoms tagged 0 stayed where the potentials put them, and those tagged 2 moved as one body. The undoped stacks' and crystalline oxides' values were calculated beforehand in the DFT code, with the same PAW files. A threshold shift is the vacuum step of a blank, which is the same stack with a layer of HfO₂, less this stack's.", "check_against_measurements": "This method missed its check: for six elements, differences between mean shifts were 0.32 V off, where 0.25 was allowed and predicting no change gives 0.44. That supports a large change's direction, and not its size. The other quantities are unchecked. No measured shift was compared for Ge. Measured with Sr alone, in other stacks: the most negative of five caps of unknown dose (Kirsch et al., Applied Physics Letters, 2008), whose shifts were 0.25 to 0.6 V in size (Sivasubramani et al., VLSI Symposium 2007).", "limits": "There is no silicon channel, gate metal or fixed charge, and the layer was put at the interface by hand. The potentials have no explicit long-range electrostatics. PET-MAD's energies favour large dipoles more than r²SCAN's do, so it probably exaggerates differences between layers. The slab's free faces can set its gap. The melt's height is fixed by an assumed volume for each oxide, which the added thickness mostly repeats.", "note": "This is one small glass. Its step scatters from glass to glass by 0.6 to 1.2 V, depending on the layer, so only the mean of many is a prediction. A state's shares are as the DFT code divides it among the atoms, and another division would give other shares.", "zero_of_the_shifts": "The blank only adds HfO₂ to HfO₂, which should shift nothing, yet its vacuum step lies 0.26 ± 0.05 V from that of the stack with no layer, for an unknown cause. So the zero of these shifts is unsure by about that much, and those from the blank were mostly more negative than the measured ones.", "threshold_shift_of_all_cells_V": {"mean": -0.64, "standard_error": 0.074, "cells": 128, "mean_from_the_stack_with_no_layer": -0.375}, "r2SCAN": {"vacuum_step_hafnia_less_silica_eV": -2.864, "slab_gap_eV": 1.598, "highest_filled_state_shares": {"Si": 0.07, "O": 0.93, "Hf": 0.0, "Sr": 0.0, "Ge": 0.0}, "lowest_empty_state_shares": {"Si": 0.0, "O": 0.47, "Hf": 0.38, "Sr": 0.01, "Ge": 0.15}, "threshold_shift_V": 1.468, "largest_force_left_eV_per_angstrom": 0.11, "dopants": {"Ge": {"effective_coordination_number": 3.91, "oxygen_bond_angstrom": 1.757, "share_of_its_oxygens_on_Si": 0.13, "share_of_its_oxygens_on_Hf": 0.8}, "Sr": {"effective_coordination_number": 4.88, "oxygen_bond_angstrom": 2.523, "share_of_its_oxygens_on_Si": 0.44, "share_of_its_oxygens_on_Hf": 0.5}}, "Si_O_Si_bridges": 44, "oxygens_on_one_Si": 8, "O_O_bonds": 0}, "structure_from_the_learned_potentials": {"cell_angstrom": [10.5, 10.5, 29.0], "elements": "Si O O Si O O O O O O O O O O Si O O O O Si O Si O Si O O O Si O O Si O Si Si O O O O O Si O O Si Si Si Si Si O O O O O O Si Si O O O Si Si Si Si O O O O O O Si Si O O O O Hf O O Hf Hf O O Hf O O O O O Hf Hf O O Hf Hf O O Hf O O O O O Hf O O O Hf Hf Hf O O Hf O O O Hf O O O O O O O O Hf O Hf Hf Hf Hf O O O O O O O O Hf Hf Hf Hf O O O O O Sr Ge Ge O O O Ge O Ge O O O Sr O O Sr Sr O", "tags": "10011111001101001000000010101101100110010001010000011001001111001111100122122122222111111222112121112121222112121222112211221121211122121222111111111111111111111111", "positions_angstrom": [[5.493, 5.897, 9.771], [6.033, 1.217, 6.264], [3.886, 8.082, 8.58], [1.604, 4.525, 13.513], [2.445, 1.541, 9.956], [0.028, 7.331, 11.578], [0.6, 1.55, 11.813], [6.323, 4.612, 10.499], [4.447, 2.524, 7.99], [1.002, 2.716, 5.227], [3.048, 4.895, 12.802], [7.764, 3.117, 11.966], [8.086, 0.843, 7.949], [1.417, 7.787, 9.624], [3.244, 1.565, 8.52], [6.092, 9.52, 7.796], [0.427, 4.929, 12.448], [9.304, 9.105, 7.998], [6.905, 5.936, 5.992], [1.547, 9.244, 5.831], [5.449, 5.414, 8.243], [9.769, 4.477, 8.459], [0.288, 3.91, 7.359], [2.596, 6.413, 5.954], [6.873, 0.207, 12.083], [10.462, 9.365, 5.551], [8.466, 9.804, 10.284], [6.982, 0.121, 6.966], [1.502, 5.445, 14.942], [3.953, 5.615, 10.422], [2.14, 1.703, 5.842], [10.486, 0.6, 9.338], [5.878, 7.833, 12.924], [4.805, 9.402, 8.767], [7.857, 9.764, 5.898], [8.727, 3.591, 9.417], [4.885, 9.124, 12.756], [8.753, 5.523, 7.769], [1.642, 5.239, 5.356], [3.618, 6.159, 11.891], [5.622, 3.816, 6.091], [9.032, 7.354, 5.935], [8.516, 5.862, 6.205], [7.975, 9.547, 11.782], [4.952, 2.414, 6.44], [1.084, 0.78, 10.53], [9.152, 8.893, 6.363], [4.192, 6.049, 5.934], [2.104, 0.169, 5.29], [2.278, 7.878, 5.249], [9.487, 4.816, 5.344], [2.594, 7.419, 11.975], [1.511, 9.769, 11.256], [5.515, 5.344, 6.607], [2.284, 7.912, 8.331], [5.123, 9.925, 10.291], [2.138, 6.531, 7.509], [2.01, 1.713, 7.478], [9.074, 10.407, 8.916], [1.378, 8.146, 11.164], [10.224, 5.762, 11.191], [7.873, 4.147, 10.738], [3.814, 0.082, 8.358], [1.738, 9.137, 7.434], [0.153, 5.232, 9.693], [9.27, 9.704, 12.795], [5.989, 7.353, 9.988], [1.434, 3.021, 13.963], [5.28, 10.424, 11.813], [0.465, 4.179, 5.769], [3.65, 2.209, 5.492], [6.278, 7.604, 14.454], [7.277, 10.13, 23.707], [2.029, 3.119, 23.724], [7.224, 8.556, 19.679], [2.029, 10.124, 23.712], [4.473, 6.616, 23.773], [4.127, 9.715, 17.328], [5.902, 3.119, 22.233], [9.717, 3.123, 23.77], [7.277, 3.126, 23.7], [0.656, 10.124, 22.24], [9.718, 6.626, 23.764], [6.314, 6.643, 20.027], [0.902, 10.352, 20.081], [5.987, 10.183, 20.202], [4.422, 7.789, 16.504], [4.924, 6.662, 18.093], [2.144, 4.857, 19.502], [2.029, 6.626, 23.723], [4.473, 3.114, 23.768], [0.659, 3.125, 22.249], [7.061, 4.805, 19.548], [9.146, 1.772, 19.273], [10.042, 4.874, 21.955], [7.132, 1.368, 16.32], [2.065, 8.372, 21.76], [2.698, 10.277, 15.914], [5.708, 2.66, 15.77], [7.284, 8.135, 12.16], [7.314, 8.373, 21.755], [9.859, 3.066, 18.016], [10.04, 8.375, 21.949], [3.623, 6.48, 19.909], [2.068, 4.876, 21.767], [8.572, 8.374, 23.337], [3.321, 1.366, 23.346], [7.253, 1.182, 19.694], [6.407, 3.075, 20.202], [7.315, 4.882, 21.751], [4.622, 2.898, 17.544], [4.472, 10.116, 23.771], [1.04, 6.709, 20.024], [9.718, 10.124, 23.763], [8.568, 1.374, 23.334], [7.312, 1.375, 21.749], [0.353, 9.103, 17.295], [8.992, 8.135, 18.88], [10.041, 1.377, 21.95], [4.785, 1.367, 21.949], [5.715, 10.219, 16.172], [3.335, 3.302, 19.27], [4.791, 4.87, 21.958], [3.321, 8.366, 23.346], [0.899, 3.166, 19.961], [6.615, 8.338, 16.184], [8.569, 4.874, 23.338], [9.745, 10.073, 18.812], [5.903, 10.12, 22.238], [0.192, 0.143, 14.926], [8.492, 10.077, 20.342], [4.467, 1.216, 12.305], [2.065, 1.379, 21.761], [4.789, 8.368, 21.955], [8.787, 2.637, 16.473], [7.278, 6.625, 23.717], [3.107, 3.315, 16.233], [0.659, 6.625, 22.246], [5.908, 6.62, 22.243], [3.324, 4.867, 23.351], [2.081, 1.477, 19.531], [8.793, 4.654, 18.665], [7.984, 10.469, 17.76], [8.025, 0.695, 14.639], [8.633, 8.526, 15.55], [8.648, 5.485, 11.296], [9.565, 2.385, 13.347], [2.17, 4.733, 16.408], [9.111, 9.847, 14.537], [6.937, 6.708, 17.295], [2.923, 8.924, 18.836], [3.579, 1.03, 18.239], [1.073, 10.434, 16.468], [5.689, 8.633, 18.331], [2.451, 7.81, 20.017], [6.165, 1.756, 18.098], [5.525, 4.656, 18.182], [3.002, 5.707, 17.644], [9.604, 6.742, 17.17], [0.779, 1.244, 17.732], [0.846, 4.537, 17.62], [5.5, 3.336, 12.809], [2.368, 0.812, 13.456], [5.045, 6.467, 12.602]]}, "structure_after_r2SCAN": {"cell_angstrom": [10.5, 10.5, 29.0], "elements": "Si O O Si O O O O O O O O O O Si O O O O Si O Si O Si O O O Si O O Si O Si Si O O O O O Si O O Si Si Si Si Si O O O O O O Si Si O O O Si Si Si Si O O O O O O Si Si O O O O Hf O O Hf Hf O O Hf O O O O O Hf Hf O O Hf Hf O O Hf O O O O O Hf O O O Hf Hf Hf O O Hf O O O Hf O O O O O O O O Hf O Hf Hf Hf Hf O O O O O O O O Hf Hf Hf Hf O O O O O Sr Ge Ge O O O Ge O Ge O O O Sr O O Sr Sr O", "tags": "10011111001101001000000010101101100110010001010000011001001111001111100122122122222111111222112121112121222112121222112211221121211122121222111111111111111111111111", "positions_angstrom": [[5.54, 6.011, 9.729], [6.033, 1.217, 6.264], [3.886, 8.082, 8.58], [1.684, 4.731, 13.47], [2.456, 1.575, 9.96], [0.036, 7.406, 11.571], [0.587, 1.677, 11.756], [6.356, 4.74, 10.495], [4.447, 2.524, 7.99], [1.002, 2.716, 5.227], [3.126, 5.04, 12.762], [7.74, 3.193, 11.948], [8.086, 0.843, 7.949], [1.428, 7.822, 9.634], [3.244, 1.565, 8.52], [6.092, 9.52, 7.796], [0.5, 5.016, 12.38], [9.304, 9.105, 7.998], [6.905, 5.936, 5.992], [1.547, 9.244, 5.831], [5.449, 5.414, 8.243], [9.769, 4.477, 8.459], [0.288, 3.91, 7.359], [2.596, 6.413, 5.954], [6.937, 0.288, 12.036], [10.462, 9.365, 5.551], [8.525, 9.827, 10.263], [6.982, 0.121, 6.966], [1.538, 5.816, 14.775], [4.006, 5.768, 10.405], [2.14, 1.703, 5.842], [10.489, 0.66, 9.293], [5.955, 7.954, 12.92], [4.805, 9.402, 8.767], [7.857, 9.764, 5.898], [8.737, 3.61, 9.431], [4.978, 9.258, 12.794], [8.753, 5.523, 7.769], [1.642, 5.239, 5.356], [3.682, 6.318, 11.864], [5.622, 3.816, 6.091], [9.032, 7.354, 5.935], [8.516, 5.862, 6.205], [8.032, 9.628, 11.754], [4.952, 2.414, 6.44], [1.062, 0.855, 10.494], [9.152, 8.893, 6.363], [4.192, 6.049, 5.934], [2.104, 0.169, 5.29], [2.278, 7.878, 5.249], [9.487, 4.816, 5.344], [2.627, 7.552, 11.97], [1.476, 9.856, 11.24], [5.515, 5.344, 6.607], [2.284, 7.912, 8.331], [5.123, 9.964, 10.292], [2.138, 6.531, 7.509], [2.01, 1.713, 7.478], [9.094, 10.426, 8.886], [1.38, 8.233, 11.158], [10.254, 5.842, 11.141], [7.878, 4.214, 10.722], [3.814, 0.082, 8.358], [1.738, 9.137, 7.434], [0.162, 5.279, 9.659], [9.327, 9.824, 12.76], [6.062, 7.458, 9.913], [1.525, 3.253, 14.003], [5.34, 10.522, 11.779], [0.465, 4.179, 5.769], [3.65, 2.209, 5.492], [6.397, 7.731, 14.452], [7.391, 10.755, 23.547], [2.143, 3.744, 23.564], [7.326, 9.164, 19.511], [2.143, 10.748, 23.552], [4.586, 7.24, 23.613], [4.26, 10.301, 17.191], [6.015, 3.744, 22.073], [9.83, 3.747, 23.61], [7.39, 3.751, 23.54], [0.77, 10.749, 22.08], [9.832, 7.251, 23.604], [6.393, 7.251, 19.916], [1.031, 10.957, 19.943], [6.1, 10.816, 20.039], [4.528, 8.316, 16.386], [4.952, 7.241, 18.025], [2.217, 5.436, 19.354], [2.143, 7.251, 23.563], [4.586, 3.738, 23.608], [0.772, 3.75, 22.089], [7.16, 5.444, 19.345], [9.295, 2.334, 19.095], [10.156, 5.498, 21.795], [7.233, 1.83, 16.16], [2.179, 8.996, 21.601], [2.801, 10.766, 15.797], [5.797, 3.091, 15.586], [7.354, 8.216, 12.145], [7.427, 8.998, 21.596], [9.95, 3.61, 17.804], [10.154, 9.0, 21.789], [3.698, 7.108, 19.795], [2.182, 5.501, 21.608], [8.685, 8.999, 23.178], [3.435, 1.991, 23.186], [7.389, 1.798, 19.542], [6.538, 3.71, 20.027], [7.429, 5.506, 21.592], [4.762, 3.464, 17.385], [4.586, 10.741, 23.611], [1.118, 7.321, 19.859], [9.832, 10.749, 23.604], [8.682, 1.999, 23.175], [7.426, 1.999, 21.589], [0.463, 9.641, 17.215], [9.128, 8.703, 18.841], [10.154, 2.002, 21.791], [4.899, 1.992, 21.789], [5.869, 10.676, 16.017], [3.426, 3.904, 19.098], [4.904, 5.495, 21.798], [3.435, 8.99, 23.186], [1.005, 3.755, 19.825], [6.662, 8.741, 16.044], [8.682, 5.498, 23.178], [9.857, 10.645, 18.709], [6.017, 10.744, 22.078], [0.286, 0.516, 14.798], [8.604, 10.688, 20.231], [4.553, 1.333, 12.258], [2.179, 2.003, 21.601], [4.903, 8.992, 21.795], [8.88, 3.124, 16.291], [7.392, 7.25, 23.557], [3.307, 3.978, 16.088], [0.773, 7.249, 22.086], [6.021, 7.245, 22.083], [3.438, 5.492, 23.191], [2.195, 2.086, 19.361], [8.889, 5.192, 18.477], [8.07, 11.004, 17.689], [8.153, 1.101, 14.516], [8.686, 8.974, 15.517], [8.695, 5.519, 11.308], [9.664, 2.751, 13.25], [2.274, 5.314, 16.28], [9.202, 10.227, 14.439], [7.062, 7.277, 17.34], [3.007, 9.542, 18.677], [3.718, 1.632, 18.075], [1.174, 10.946, 16.339], [5.727, 9.201, 18.233], [2.514, 8.432, 19.855], [6.314, 2.341, 17.932], [5.586, 5.253, 18.025], [3.023, 6.354, 17.52], [9.736, 7.322, 17.117], [0.916, 1.809, 17.558], [0.958, 5.067, 17.492], [5.517, 3.493, 12.786], [2.416, 1.047, 13.282], [5.091, 6.612, 12.614]]}, "run_times": ["melt and quench of 2 cells with the learned potential PET-MAD, 64 runs (164 atoms): 3,518 to 6,139 s each on 4 vCPUs (AMD EPYC).", "r²SCAN relaxation, 128 runs (164 atoms): 112 to 991 s each on 16 vCPUs (AMD EPYC, Intel Xeon).", "HSE06 single point, 4 runs (164 atoms): 433 to 729 s each on 16 vCPUs (AMD EPYC, Intel Xeon)."]}